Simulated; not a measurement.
{"formula": "PrSi2", "space_group": "I4_1/amd", "property": "relaxed structure and formation energy", "method": {"name": "r²SCAN", "program": "our DFT code", "known_error": "On compounds of trivalent lanthanides with 4f in the core in our tests, it missed measured volumes by 1.5% and five formation enthalpies by 0.1 eV per atom on average. Its competing phases and elements may have used one too. Put on one zero, their energies agreed within 0.13 meV per atom in nine of ten, but about one magnetic run in fifty ended in another state."}, "notes": ["A learned potential took the relaxation's first steps, and DFT finished it. No distortion of lower symmetry was looked for, except any that an order of spins or orbitals brings, so the crystal may be unstable against one.", "The hull is built from a list of measured and predicted phases of these elements, in the same method. Most of those were relaxed by a learned potential and then loosely by DFT, which in a few left the potential's cell as it was.", "The states at the Fermi level are averaged over about 0.1 eV.", "The formation energy is relative to double hcp Pr and diamond Si.", "Pr is calculated as trivalent, with its 4f electrons held in the core, so their moment and levels are left out. Its PAW file is pslibrary's, regenerated with an added f projector that was set by agreement with VASP.", "Holding 4f in the core leaves false steps in formation energy from one lanthanide to the next. The energy above the hull mostly cancels these steps. A frozen 4f shell overstates the lanthanides' contraction. In our r²SCAN tests against measured cells, insulators' volumes were typically 2% too large with Pr or Nd and 1 to 2% too small with Dy to Tm, against 0.5% too large with Y, La or Lu."], "caution": "Some of these results are doubtful; see the notes after them.", "values": {"formation_energy_eV_per_atom": -0.637, "energy_above_hull_meV_per_atom": 10, "band_gap_eV": 0.0, "states_at_fermi_level_per_eV_per_atom": 0.46, "unenhanced_sommerfeld_coefficient_mJ_per_K2_per_mol_of_atoms": 1.08, "density_g_per_cm3": 5.15, "volume_Å3_per_atom": 21.17, "magnetic_order_without_4f_moments": "none", "dimensions_of_bonding": 3, "is_polar": false, "nearest_neighbours_Å": {"Si–Si": 2.33, "Pr–Si": 3.12}, "neighbours": {"Pr": "12 Si (4 at 3.12 and 8 at 3.26 Å)", "Si": "3 Si (1 at 2.33 and 2 at 2.41 Å) and 6 Pr (2 at 3.12 and 4 at 3.26 Å)"}, "lowest_mixture_of_other_formulas": [{"formula": "Pr4Si7", "space_group": "C222_1", "share_of_atoms": 0.917, "formation_energy_eV_per_atom": -0.706, "structure_is_by_analogy": true}, {"formula": "Si", "share_of_atoms": 0.083}], "energy_above_that_mixture_meV_per_atom": 10}, "measured": ["The measured magnetic order is ferromagnetic, down to 5 K, by SQUID magnetometry, on a polycrystal (de la Venta et al., Journal of Magnetism and Magnetic Materials, 2013). The calculation holds the 4f electrons of Pr in the core, and so leaves out their moments.", "The measured Curie temperature is 11 K, by SQUID magnetometry, on a polycrystal (de la Venta et al., Journal of Magnetism and Magnetic Materials, 2013). The calculation holds the 4f electrons of Pr in the core, and so leaves out their moments.", "A real order can be non-collinear, or repeat over a longer distance than any of the few arrangements that are calculated.", "Measured: band gap 0 eV (tetragonal, metallic, no gap).", "Measured: density 5.64 g/cm³ (β, X-ray).", "Measured: density 5.64 g/cm³ (tetragonal, theoretical density).", "Measured on PrSi2 (phase not stated): formation enthalpy -184.5 kJ/mol.", "Measured on PrSi2 (phase not stated): formation enthalpy -0.6374 eV/atom."], "structure": {"origin_choice": 2, "cell": {"a": 4.304, "c": 13.717}, "sites": [["Pr", "4a", 0, 0.75, 0.125], ["Si", "8e", 0, 0.25, 0.29]], "relaxed_in": "r²SCAN", "before_relaxation": {"source": "a calculated one from the Materials Project", "space_group": "I4_1/amd", "origin_choice": 2, "cell": {"a": 4.333, "c": 13.537}, "sites": [["Pr", "4a", 0, 0.75, 0.125], ["Si", "8e", 0, 0.25, 0.289]]}}, "notes_on_the_results": {"notes": ["Learned potentials relaxed some other structures of this formula and put them higher, and DFT didn't calculate them, so one may still be lower. The nearest is in space group P6/mmm, and is estimated to lie about 25 meV per atom higher.", "The relaxed crystal is itself among the listed phases, one from the Materials Project, and the Materials Project or the COD lists a sample in its space group.", "No lower state came from starting with parallel or opposed spins."]}, "run_times": {"relaxation_and_ground_state": ["Our DFT code, r²SCAN single point, 10 runs: from 5 s (6 atoms, 243 k-points, light settings) to 16 s (6 atoms, 243 k-points, spin-polarised, light settings) on 4 vCPUs (AMD EPYC), summing to 94 s.", "Our DFT code, r²SCAN single point, 3 runs (12 atoms, spin-polarised, light settings): from 6 s to 7 s (both of those: 144 k-points) on 16 vCPUs (AMD EPYC), summing to 20 s.", "Our DFT code, r²SCAN relaxation (6 atoms, 288 k-points, 5 steps): 9 s on 4 vCPUs (AMD EPYC).", "Our DFT code, r²SCAN single point with band energies (6 atoms, 400 k-points, bands at 172 k-points): 8 s on 4 vCPUs (AMD EPYC).", "Together these used 13 vCPU-minutes."]}}